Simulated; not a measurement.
{"formula": "Pb7TeBr12", "space_group": "R-3", "property": "relaxed structure and formation energy", "method": {"name": "r²SCAN+rVV10", "program": "dft"}, "notes": ["A learned potential took the relaxation's first steps, and DFT finished it. No distortion of lower symmetry was looked for, except any that an order of spins or orbitals brings, so the crystal may be unstable against one.", "The values with spin–orbit coupling rest on a further run, with no atom moved. All the others leave it out. In our tests on four compounds of Pb, formation energies lay 0.12 eV per atom below measured enthalpies on average without the coupling, and 0.03 below with it.", "The hull is built from a list of measured and predicted phases of these elements, in the same method. Most of those were relaxed by a learned potential and then loosely by DFT, which in a few left the potential's cell as it was.", "Without spin–orbit coupling, which lowers free atoms of Tl, Pb, Bi and Po, the cohesive energy is too high.", "A label such as Pb1 counts that element's sites, in the structure's order.", "The formation energy is relative to fcc Pb, trigonal Te and solid Br₂.", "Our list of phases has no other structure of this formula, so none was compared.", "Without spin–orbit coupling, the gap in r²SCAN+rVV10 of a halide of Tl or Pb is typically about 10% too narrow.", "With spin–orbit coupling a gap in r²SCAN+rVV10 is usually too narrow, so it needn't be nearer the real one than the gap without."], "values": {"formation_energy_eV_per_atom": -0.935, "energy_above_hull_meV_per_atom": 63, "cohesive_energy_eV_per_atom": 3.04, "band_gap_eV": 2.68, "gap_is_direct": true, "least_direct_gap_eV": 2.68, "density_g_per_cm3": 5.54, "volume_Å3_per_atom": 38.0, "magnetic_order": "none", "formation_energy_with_spin_orbit_eV_per_atom": -0.841, "band_gap_with_spin_orbit_eV": 1.85, "least_direct_gap_with_spin_orbit_eV": 1.85, "dimensions_of_bonding": 3, "is_polar": false, "nearest_neighbours_Å": {"Pb–Br": 3.01, "Pb–Te": 3.21}, "neighbours": {"Pb1": "6 Br at 3.04 Å [PbBr₆ octahedron]", "Pb2": "5 Br at 3.01 to 3.07 Å and 1 Te at 3.21 Å [PbBr₅Te octahedron, angles 85 to 98°]", "Te": "6 Pb at 3.21 Å", "Br1": "3 Pb (1 at 3.01 and 2 at 3.02 Å)", "Br2": "3 Pb (1 at 3.03, 1 at 3.04 and 1 at 3.07 Å)"}, "lowest_mixture_of_other_formulas": [{"formula": "PbBr2", "space_group": "Pnma", "share_of_atoms": 0.9, "formation_energy_eV_per_atom": -1.055, "structure_is_from": "the Materials Project"}, {"formula": "PbTe", "space_group": "Fm-3m", "share_of_atoms": 0.1, "formation_energy_eV_per_atom": -0.489, "structure_is_from": "the Materials Project"}], "energy_above_that_mixture_meV_per_atom": 63}, "structure": {"cell": {"a": 15.735, "c": 10.633}, "sites": [["Pb", "3a", 0, 0, 0], ["Pb", "18f", 0.0484, 0.1845, 0.3235], ["Te", "3b", 0, 0, 0.5], ["Br", "18f", 0.036, 0.5926, 0.1591], ["Br", "18f", 0.0441, 0.1746, 0.8345]], "relaxed_in": "r²SCAN+rVV10", "before_relaxation": {"source": "a calculated one from the Alexandria database", "space_group": "R-3", "cell": {"a": 16.119, "c": 10.949}, "sites": [["Pb", "3a", 0, 0, 0], ["Pb", "18f", 0.0458, 0.1835, 0.3275], ["Te", "3b", 0, 0, 0.5], ["Br", "18f", 0.0366, 0.5871, 0.1545], ["Br", "18f", 0.0377, 0.1663, 0.8292]]}}, "notes_on_the_results": {"notes": ["Through its 6 Br, Pb1 shares edges with 6 Pb. Through its 1 Te and 5 Br, Pb2 shares edges with 6 Pb, and corners with 3 Pb (Pb–Br/Te–Pb 170 to 180°).", "No moments survive from a start with parallel spins.", "The band gap is direct, at the zone-boundary point k = (0, 1, 0.5). Here k is in the reciprocal axes of the conventional cell."], "on_the_method": {"known_error": "On compounds with a large volume per atom in our tests, it missed measured formation enthalpies by 0.06 eV per atom and volumes by 1.7% on average. Its competing phases and elements may have used any of our builds. Put on one zero, their energies agreed within 0.13 meV per atom in nine of ten, but about one magnetic run in fifty ended in another state."}}, "run_times": {"relaxation_and_ground_state": ["The learned potential PET-MAD, first guess at the structure, which DFT may not use (20 atoms): 9 s on 4 vCPUs (AMD EPYC).", "r²SCAN+rVV10 single point (20 atoms, 3×3×3 k-mesh, spin-polarised): 15 s on 16 vCPUs (Intel Xeon).", "r²SCAN+rVV10 single point (20 atoms, 2×2×2 k-mesh): 14 s on 4 vCPUs (Intel Xeon).", "r²SCAN+rVV10 relaxation, 2 runs (20 atoms): 17 s (4×4×4 k-mesh, 2 steps) and 22 s (3×3×3 k-mesh, 8 steps) on 16 vCPUs (Intel Xeon).", "r²SCAN+rVV10 single point with band energies, 2 runs (20 atoms, 3×3×3 k-mesh): 13 s (bands at 26 k-points) and 37 s (bands at 44 k-points) on 16 vCPUs (Intel Xeon).", "r²SCAN+rVV10+SOC single point with band energies, 2 runs (20 atoms, 2×2×2 k-mesh): 23 s (bands at 5 k-points) and 24 s (with a search for the band edges over many further k-points) on 16 vCPUs (Intel Xeon).", "Together these used 42 vCPU-minutes."]}}